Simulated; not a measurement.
{"formula": "Eu2Pt2In", "space_group": "C2/c", "property": "Mössbauer parameters", "of": {"nucleus": "151Eu"}, "method": {"name": "r²SCAN", "program": "dft", "known_error": "In our tests its isomer shifts missed 26 measured ones by 1.3 mm/s on average, of a range of 14."}, "notes": ["The parameters are for atoms at rest. Velocities are for the γ ray of 21.54 keV. The coupling is eQVzz, for the ground level's tabulated quadrupole moment Q of +903 mb (Stone, IAEA, INDC(NDS)-0833, 2021).", "The isomer shift is against EuF₃, from the density at the nucleus by a straight line that is fitted to the measured shifts of 26 sites. It spreads the shifts of Eu(II) about half as widely again as they are measured. For Eu(III) it has held only in oxides and a fluoride. Beside Cl and Br, r²SCAN left that ion partly divalent, and its shift 4 mm/s too low. We haven't compared this nucleus's calculated couplings with measured ones.", "Spin–orbit coupling is left out, which can move the gradients at and beside Eu, Pt and In. In our tests it moved some heavy elements' by next to nothing, and Bi's in Bi₂Se₃ by over half.", "The gradients are those of the magnetic state, whose order, uneven filling of the orbitals or slight distortion can give a site a gradient or an asymmetry that the structure's symmetry forbids.", "In a metal, Eu that is really trivalent or of intermediate valence can come out too nearly divalent, with a shift that is several mm/s too low.", "Where the asymmetry is near 1, the signs and Vzz's axis say little.", "The remaining notes are on the crystal's structure and ground state.", "r²SCAN puts Eu's filled 4f levels too high, which narrows the gap of a compound of divalent Eu or closes it, and its volume can be 5% too small.", "r²SCAN can choose the wrong magnetic order in a metal."], "caution": "The crystal's structure or ground state is in some doubt; see the notes after the results.", "structure": {"cell": {"a": 10.222, "b": 5.823, "c": 8.254, "beta": 104.33}, "sites": [["Eu", "8f", 0.1476, 0.148, 0.148], ["Pt", "8f", 0.1371, 0.3626, 0.5016], ["In", "4e", 0, 0.6507, 0.25]], "relaxed_in": "r²SCAN", "starting_structure": "a calculated one from the Materials Project"}, "values": {"sites": {"Eu": {"isomer_shift_mm_per_s": -6.4, "quadrupole_coupling_mm_per_s": 12.81, "Vzz_1e21_V_per_m2": 10.2, "asymmetry": 0.99}}}, "ground_state": {"method": "r²SCAN", "program": "dft", "energy_above_hull_meV_per_atom": 0, "magnetic_order": "ferromagnetic"}, "notes_on_the_results": {"notes": ["At Eu the asymmetry is so near 1 that the quadrupole coupling and Vzz have no sign.", "No hyperfine field is given, since in our tests at Eu and Gd its contact part was 3 to 8 times the whole measured field.", "The remaining notes are on the crystal's structure and ground state.", "Learned potentials relaxed some other structures of this formula and put them higher, and DFT didn't calculate them, so one may still be lower.", "Spin–orbit coupling takes the ground state's density of states at the Fermi level from 0.65 to 1.02 per eV per atom. So large a change may come from a sharp peak, and is then unreliable."]}, "run_times": {"this_property": ["r²SCAN single point with electric field gradients, 2 runs (10 atoms, spin-polarised): 2.1 min (810 k-points) and 4.3 min (1,764 k-points) on 16 vCPUs (AMD EPYC)."]}}